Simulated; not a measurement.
{"formula": "Hf2FePd", "space_group": "P4/mmm", "property": "relaxed structure and formation energy", "method": {"name": "r²SCAN", "program": "dft", "known_error": "On magnetic metals in our tests, it missed measured formation enthalpies by 0.08 eV per atom and volumes by 2% on average. Its competing phases and elements may have used any of our builds. Put on one zero, their energies agreed within 0.13 meV per atom in nine of ten, but about one magnetic run in fifty ended in another state."}, "notes": ["A learned potential took the relaxation's first steps, and DFT finished it. No distortion of lower symmetry was looked for, except any that an order of spins or orbitals brings, so the crystal may be unstable against one.", "The values with spin–orbit coupling rest on a further run, with no atom moved and the spins started along c. All the others leave it out.", "The hull is built from a list of measured and predicted phases of these elements, in the same method. Most of those were relaxed by a learned potential and then loosely by DFT, which in a few left the potential's cell as it was.", "In our tests the cohesive energies of 22 transition metals missed by 0.4 eV per atom on average, and a compound carries its elements' errors in proportion.", "The states at the Fermi level are averaged over about 0.1 eV.", "The formation energy is relative to hcp Hf, ferromagnetic bcc Fe and fcc Pd (ferromagnetic in r²SCAN, unlike the real metal; the moments lower that metal by about 10 meV per Pd atom).", "r²SCAN puts the magnetic metals Cr, Fe and Co too low in energy beside many of their compounds, so one that has been made can seem unstable, most of all where that element is among its competing phases. In our tests, the formation energies of CoSb, Co₂P, Zr₂Co, HfCo₂, FeGe, FeSi and Cr₃Si lay about 0.1 to 0.2 eV per atom above measured ones, but those of Pt's alloys with Cr or Fe (CrPt₃, FePt, FePt₃ and Fe₃Pt) lay about as far below.", "r²SCAN can give a metal moments that are too large, or that the real one lacks, and can choose the wrong order."], "values": {"formation_energy_eV_per_atom": -0.415, "energy_above_hull_meV_per_atom": 44, "cohesive_energy_eV_per_atom": 5.79, "band_gap_eV": 0.0, "states_at_fermi_level_per_eV_per_atom": 0.55, "unenhanced_sommerfeld_coefficient_mJ_per_K2_per_mol_of_atoms": 1.3, "density_g_per_cm3": 12.69, "volume_Å3_per_atom": 16.99, "magnetic_order": "antiferromagnetic", "kind_of_order_is_decided_in_this_method": true, "net_moment_μB_per_formula_unit": 0.0, "formation_energy_with_spin_orbit_eV_per_atom": -0.422, "band_gap_with_spin_orbit_eV": 0.0, "states_at_fermi_level_with_spin_orbit_per_eV_per_atom": 0.56, "dimensions_of_bonding": 3, "is_polar": false, "nearest_neighbours_Å": {"Hf–Fe": 2.74, "Hf–Pd": 2.87}, "neighbours": {"Hf": "4 Fe at 2.74 Å, 4 Pd at 2.87 Å and 6 Hf (1 at 3.08, 4 at 3.21 and 1 at 3.52 Å)", "Fe": "8 Hf at 2.74 Å, 4 Fe at 3.21 Å and 2 Pd at 3.30 Å", "Pd": "8 Hf at 2.87 Å, 4 Pd at 3.21 Å and 2 Fe at 3.30 Å"}, "lowest_mixture_of_other_formulas": [{"formula": "HfFe2", "space_group": "Fd-3m", "share_of_atoms": 0.375, "formation_energy_eV_per_atom": -0.256, "structure_is_from": "the Materials Project"}, {"formula": "Hf2Pd", "space_group": "I4/mmm", "share_of_atoms": 0.375, "formation_energy_eV_per_atom": -0.514, "structure_is_from": "the Materials Project"}, {"formula": "HfPd", "space_group": "Cmcm", "share_of_atoms": 0.25, "formation_energy_eV_per_atom": -0.684, "structure_is_from": "the Materials Project"}], "energy_above_that_mixture_meV_per_atom": 44}, "structure": {"cell": {"a": 3.209, "c": 6.596}, "sites": [["Hf", "2g", 0, 0, 0.2332], ["Fe", "1c", 0.5, 0.5, 0], ["Pd", "1d", 0.5, 0.5, 0.5]], "relaxed_in": "r²SCAN", "before_relaxation": {"source": "a calculated one from the Alexandria database", "space_group": "P4/mmm", "cell": {"a": 3.163, "c": 6.782}, "sites": [["Hf", "2g", 0, 0, 0.2294], ["Fe", "1c", 0.5, 0.5, 0], ["Pd", "1d", 0.5, 0.5, 0.5]]}}, "notes_on_the_results": {"notes": ["Another structure of this formula, one built by analogy in space group Fm-3m, lies 87 meV per atom above the crystal."]}, "run_times": {"relaxation_and_ground_state": ["The learned potential PET-OMat, first guess at the structure, which DFT may not use (4 atoms): 10 s on 4 vCPUs (AMD EPYC).", "r²SCAN single point, 14 runs: from 7 s (4 atoms, 648 k-points, light settings) to 44 s (8 atoms, 360 k-points, spin-polarised, light settings) on 4 vCPUs (AMD EPYC), summing to 4.3 min.", "r²SCAN single point, 3 runs (spin-polarised): from 19 s (16 atoms, 180 k-points, light settings) to 34 s (8 atoms, 1,734 k-points) on 16 vCPUs (AMD EPYC), summing to 84 s.", "r²SCAN relaxation (4 atoms, 576 k-points, spin-polarised, 7 steps): 35 s on 4 vCPUs (AMD EPYC).", "r²SCAN relaxation, 4 runs (spin-polarised): from 17 s (8 atoms, 256 k-points, 5 steps) to 30 s (4 atoms, 3,468 k-points, 5 steps) on 16 vCPUs (AMD EPYC), summing to 97 s.", "r²SCAN single point (4 atoms, 512 k-points, spin-polarised, light settings): 15 s on 4 vCPUs (AMD EPYC).", "r²SCAN single point with band energies (8 atoms, 1,734 k-points, bands at 175 k-points, spin-polarised): 38 s on 16 vCPUs (AMD EPYC).", "r²SCAN single point with density of states (8 atoms, 243 k-points, 1,944-point k-mesh for the density of states, spin-polarised): 17 s on 16 vCPUs (AMD EPYC).", "r²SCAN+SOC single point with density of states (8 atoms, 243 k-points, 1,944-point k-mesh for the density of states): 53 s on 16 vCPUs (AMD EPYC).", "Together these used 98 vCPU-minutes."]}}